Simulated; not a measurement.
{"formula": "YCuMg14O16", "space_group": "P4/mmm", "property": "relaxed structure and formation energy", "method": {"name": "r²SCAN", "program": "dft", "known_error": "On oxides and halides in our tests, it missed measured formation enthalpies by 0.07 eV per atom and volumes by 1% on average. Its competing phases and elements may have used any of our builds. Put on one zero, their energies agreed within 0.13 meV per atom in nine of ten, but about one magnetic run in fifty ended in another state."}, "notes": ["A learned potential took the relaxation's first steps, and DFT finished it. No distortion of lower symmetry was looked for, except any that an order of spins or orbitals brings, so the crystal may be unstable against one.", "The hull is built from a list of measured and predicted phases of these elements, in the same method. Most of those were relaxed by a learned potential and then loosely by DFT, which in a few left the potential's cell as it was.", "In our tests the cohesive energies of 22 transition metals missed by 0.4 eV per atom on average, and a compound carries its elements' errors in proportion.", "A label such as Mg1 counts that element's sites, in the structure's order.", "The relaxed crystal is itself among the listed phases, one from the Materials Project.", "r²SCAN binds monovalent Cu in oxides too weakly against divalent Cu and the metal, by about 0.1 eV for each Cu atom in our test against measurement. So it makes Cu₂O unstable against CuO and Cu, though the real one is stable.", "r²SCAN puts Cu's and Ag's filled d levels too high, so such a compound's gap is typically 0.8 to 1.5 eV too narrow, and can close."], "caution": "Some of these results are doubtful; see the notes after them.", "structure": {"cell": {"a": 8.586, "c": 4.268}, "sites": [["Y", "1a", 0, 0, 0], ["Cu", "1c", 0.5, 0.5, 0], ["Mg", "2f", 0, 0.5, 0], ["Mg", "4j", 0.2619, 0.2619, 0], ["Mg", "4m", 0.2652, 0, 0.5], ["Mg", "4o", 0.2563, 0.5, 0.5], ["O", "1b", 0, 0, 0.5], ["O", "1d", 0.5, 0.5, 0.5], ["O", "2e", 0, 0.5, 0.5], ["O", "4k", 0.2495, 0.2495, 0.5], ["O", "4l", 0.2577, 0, 0], ["O", "4n", 0.2347, 0.5, 0]], "relaxed_in": "r²SCAN", "before_relaxation": {"source": "a calculated one from the Alexandria database", "space_group": "P4/mmm", "cell": {"a": 8.689, "c": 4.317}, "sites": [["Y", "1a", 0, 0, 0], ["Cu", "1c", 0.5, 0.5, 0], ["Mg", "2f", 0, 0.5, 0], ["Mg", "4j", 0.2619, 0.2619, 0], ["Mg", "4m", 0.2654, 0, 0.5], ["Mg", "4o", 0.2564, 0.5, 0.5], ["O", "1b", 0, 0, 0.5], ["O", "1d", 0.5, 0.5, 0.5], ["O", "2e", 0, 0.5, 0.5], ["O", "4k", 0.2495, 0.2495, 0.5], ["O", "4l", 0.2575, 0, 0], ["O", "4n", 0.2344, 0.5, 0]]}}, "values": {"formation_energy_eV_per_atom": -2.823, "energy_above_hull_meV_per_atom": 105, "cohesive_energy_eV_per_atom": 5.24, "band_gap_eV": 0.82, "density_g_per_cm3": 3.95, "volume_Å3_per_atom": 9.83, "magnetic_order": "none", "dimensions_of_bonding": 3, "is_polar": false, "nearest_neighbours_Å": {"Mg–O": 2.02, "Cu–O": 2.13, "Y–O": 2.13}, "neighbours": {"Y": "6 O (2 at 2.13 and 4 at 2.21 Å) [YO₆ octahedron]", "Cu": "6 O (2 at 2.13 and 4 at 2.28 Å) [CuO₆ octahedron]", "Mg1": "6 O (2 at 2.02, 2 at 2.08 and 2 at 2.13 Å) [MgO₆ octahedron]", "Mg2, Mg3 and Mg4": "6 O at 2.02 to 2.28 Å [MgO₆ octahedron, uneven bonds, angles 84 to 103°]", "O1": "2 Y at 2.13 Å and 4 Mg at 2.28 Å", "O2": "4 Mg at 2.09 Å and 2 Cu at 2.13 Å", "O3": "6 Mg (2 at 2.02, 2 at 2.13 and 2 at 2.20 Å)", "O4": "6 Mg (2 at 2.14 and 4 at 2.15 Å)", "O5": "5 Mg (1 at 2.08, 2 at 2.14 and 2 at 2.25 Å) and 1 Y at 2.21 Å", "O6": "5 Mg (1 at 2.02, 2 at 2.06 and 2 at 2.14 Å) and 1 Cu at 2.28 Å"}, "shortest_distances_of_other_pairs_Å": {"Cu–Mg": 2.89, "Mg–Mg": 2.94, "Y–Mg": 3.12}, "lowest_mixture_of_other_formulas": [{"formula": "MgO", "space_group": "Fm-3m", "share_of_atoms": 0.875, "formation_energy_eV_per_atom": -2.973, "structure_is_from": "the Materials Project"}, {"formula": "Y2O3", "space_group": "Ia-3", "share_of_atoms": 0.078, "formation_energy_eV_per_atom": -3.871, "structure_is_from": "the Materials Project"}, {"formula": "CuO", "space_group": "C2/c", "share_of_atoms": 0.031, "formation_energy_eV_per_atom": -0.771, "structure_is_from": "the Materials Project"}, {"formula": "Cu", "share_of_atoms": 0.016}], "energy_above_that_mixture_meV_per_atom": 105}, "notes_on_the_results": {"notes": ["Through its 6 O, Y shares edges with 12 Mg, and corners with 2 Y (Y–O–Y 180°) and 4 Mg. Through its 6 O, Cu shares edges with 12 Mg, and corners with 2 Cu (Cu–O–Cu 180°) and 4 Mg. Through its 6 O, each Mg shares edges with 0 to 2 Y, 0 to 2 Cu and 10 to 12 Mg, and corners with 0 to 2 Y, 0 to 2 Cu and 2 to 6 Mg (Mg–O–Mg 167 to 180°).", "The formation energy is relative to hcp Y (ferromagnetic in r²SCAN, unlike the real metal; the moments lower that metal by about 40 meV per Y atom), fcc Cu, hcp Mg and O₂ molecules.", "Learned potentials relaxed some other structures of this formula and put them higher, and DFT didn't calculate them, so one may still be lower. The nearest is in space group Pmmm, and is estimated to lie about 5 meV per atom higher.", "No lower state came from starting with parallel or opposed spins.", "Whether the band gap is direct is left open, since the calculated cell is nearly 16 copies of a smaller one, whose bands it folds together."]}, "run_times": {"relaxation_and_ground_state": ["The learned potential PET-MAD, first guess at the structure, which DFT may not use (32 atoms): 13 s on 4 vCPUs (AMD EPYC).", "r²SCAN single point, 4 runs (32 atoms): from 12 s (54 k-points, light settings) to 22 s (32 k-points, spin-polarised) on 4 vCPUs, summing to 67 s.", "r²SCAN single point, 2 runs: 12 s (64 atoms, 3×3×3 k-mesh, spin-polarised, light settings) and 19 s (32 atoms, 192 k-points) on 16 vCPUs (AMD EPYC).", "r²SCAN relaxation (32 atoms, 72 k-points, 4 steps): 13 s on 16 vCPUs (AMD EPYC).", "r²SCAN single point with band energies, 2 runs (32 atoms, 72 k-points): 9 s (bands at 20 k-points) and 14 s (bands at 66 k-points) on 16 vCPUs (AMD EPYC).", "Together these used 23 vCPU-minutes."]}}